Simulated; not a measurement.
{"property": "how strain changes a hop's barrier", "host": "monoclinic HfO2", "formula": "HfO2", "defect": "an interstitial Mn", "symbol": "Mn_i", "method": "Plane-wave PAW DFT, in a supercell of 144 sites with one k-point away from Γ, Gaussian smearing of 0.01 eV and no symmetry, at 0 K and without vibrations, dispersion or spin–orbit coupling. The starts are the lowest form and the highest saddle of the lowest path for long-range travel that a search with elastic bands had found in r²SCAN, without strain and with an older build. r²SCAN relaxed the atoms to 0.005 eV/Å without strain, and to 0.01 at each strain of the series. The saddle, to twice those forces, came from a minimum-mode search that tested its curvature and order once but not its ends, and was mostly followed by relaxations across that mode and our own Newton steps along it. HSE06 and PBEsol each moved the atoms again, without strain. Each method has its own lattice and elastic constants, and its cutoff's middle is 570 eV in r²SCAN, 510 eV in HSE06 and 510 eV in PBEsol. Each relaxed cell was searched for lower electronic states, with an open shell's net spin held. A strained one starts from the unstrained structure and magnetic order, so another form may come lower under strain. Dipoles come from the stress less the perfect supercell's, averaged over the defect's own symmetry. Charged formation energies have Kumagai and Oba's correction, with r²SCAN's static permittivity and its slope in the strain. Their dipoles take the band edge's own slope, in place of the program's estimated offset. A barrier is a plain difference of energies.", "known_error": "This kind missed its check against measurements. The main methods missed five measured migration volumes, all small, by 93% of their mean size on average. Only one was in a host with a gap, germanium, where r²SCAN has the right sign but over twice the size. No saddle's anisotropy was checked. A migration volume can depend on the supercell's size, mostly in oxides and Ge. In r²SCAN a larger supercell changed 13 of 77 migration volumes by over 10% and 0.5 Å³, with a median of 19% among those. Ten of them were among the 32 in oxides, and two among the five in Ge.", "definitions": "Strain and stress are positive in tension. The conventional cell's a lies along x and its b in the plane of x and y, and tensors are listed as xx, yy, zz, yz, xz and xy. The elastic dipole is minus the formation energy's slope in the strain, with the atoms' chemical potentials fixed. The relaxation volume is that energy's slope in the pressure, where 1 Å³ is 6.24 meV/GPa. It's the crystal's change of volume at a fixed number of sites. An atom's listed neighbours are only its nearest, and may leave out bonds that are over about a tenth longer. A charged defect's values depend on where its electrons go, and have the Fermi level tied to the valence band's top unless they name the conduction band. Where a strain splits either edge, dipoles and slopes take its mean. The barrier is the saddle's energy over the lowest form's, which needn't lie beside it, and leaves out the defect's formation. The migration dipole is the saddle's less the mean over the lowest form's orientations, and a positive migration volume means that pressure raises the barrier. Under biaxial strain the crystal is a film on the named plane with a free face, and under uniaxial stress a bar along the named direction with free sides, both by linear elasticity.", "notes": ["By the search, a change of spin on the way could lower the barrier.", "This charge needn't be the stable one at a given Fermi level.", "Without strain, one such path runs only along one line, or any equivalent one, and the search found none as low that spreads further.", "All the methods share a supercell and k-point that needn't have the host's symmetry. Where an unpaired electron has nearly equal orbitals to choose from, that can pick one or turn the dipole.", "At a biaxial strain of +2% in r²SCAN, the saddle may have changed its form, as an atom moved 0.43 Å and its energy is 21 meV higher than the stresses account for.", "At some strains the program doubted the state or energy of the saddle (changed_orbitals)."], "host_crystal": {"space_group": "P2_1/c", "a_b_c_Å": {"r²SCAN": [5.113, 5.182, 5.295], "HSE06": [5.127, 5.174, 5.302], "PBEsol": [5.096, 5.177, 5.271]}, "β_in_r²SCAN_degrees": 99.5, "volume_per_atom_Å3": {"r²SCAN": 11.53, "HSE06": 11.56, "PBEsol": 11.43}, "bulk_modulus_GPa": {"r²SCAN": 195, "HSE06": 209, "PBEsol": 185}, "elastic_constants_in_r²SCAN_GPa": {"C11": 346, "C12": 180, "C13": 97, "C15": 48, "C22": 431, "C23": 173, "C25": -9, "C33": 280, "C35": 8, "C44": 96, "C46": -11, "C55": 100, "C66": 142}, "band_gap_eV": {"r²SCAN": 4.59, "HSE06": 5.72, "PBEsol": 3.97}, "gap_under_pressure_meV_per_GPa": {"r²SCAN": 5.4, "HSE06": 0.4, "PBEsol": 9.3}}, "lowest_form": {"charge": 2, "net_spin_μB": 3, "structure_in_r²SCAN": {"point_group_within_0.04_Å": "-1", "in_words": "One Mn lies between the sites, with 4 O at 1.88 to 1.91 Å and 2 Hf at 2.52 Å. The largest moments, in μB, are 2.72 on Mn.", "nearest_atoms_Å": ["Mn 0.00 0.00 0.00", "O -0.04 -0.81 -1.70", "O 0.04 0.81 1.70", "O 0.47 1.66 -0.81", "O -0.47 -1.66 0.81", "Hf -1.89 -0.22 1.65", "Hf 1.89 0.22 -1.65"]}, "Bader_charges_and_volumes_in_r²SCAN": "Mn +1.29 e and 8.8 Å³; the perfect host's Hf +2.73 e and 9.8 Å³; the perfect host's O -1.36 e and 12.4 Å³", "elastic_dipole_eV": {"r²SCAN": [7.1, 14.1, 7.1, 0.2, -2.8, 2.3], "HSE06": [7.1, 14.0, 8.4, 0.0, -3.2, 2.7], "PBEsol": [5.8, 12.8, 5.9, 0.2, -2.4, 2.3]}, "relaxation_volume_Å3": {"r²SCAN": 6.7, "HSE06": 7.0, "PBEsol": 6.0}, "relaxation_volume_with_the_Fermi_level_at_the_conduction_band_Å3": {"r²SCAN": 8.5, "HSE06": 7.1, "PBEsol": 9.0}}, "saddle": {"charge": 2, "net_spin_μB": 3, "structure_in_r²SCAN": {"point_group_within_0.04_Å": "1", "in_words": "One Mn lies between the sites, with 5 O at 1.82 to 2.12 Å and 1 Hf at 2.43 Å. One Hf lies between the sites, with 2 O at 1.92 to 1.95 Å, 3 O at 2.14 to 2.33 Å and 1 Mn at 2.43 Å. A site of Hf, which in the perfect crystal has 7 neighbours at a mean 2.15 Å, is empty, with 1 O at 1.92 Å and 6 O at 2.11 to 2.42 Å from its middle. The host's other largest moves are O by 0.55 Å and O by 0.54 Å. The largest moments, in μB, are 2.68 on Mn.", "nearest_atoms_Å": ["Hf 1.08 0.13 -0.29", "Mn -1.32 -0.02 0.04", "O -1.59 -1.32 1.28", "O -0.96 -1.17 -1.39", "O 1.99 1.39 0.84", "O 1.04 -0.75 1.87", "O -0.50 1.30 -1.13", "O 1.48 -1.76 -0.55", "O -1.01 1.41 1.47", "O -3.15 0.95 0.49", "O 2.15 1.48 -1.75"]}, "Bader_charges_and_volumes_in_r²SCAN": "Mn +1.33 e and 8.5 Å³; Hf +2.44 e and 11.0 Å³", "elastic_dipole_eV": {"r²SCAN": [17.5, 18.3, 21.9, 5.5, 3.2, -0.5], "HSE06": [17.1, 18.7, 21.3, 5.1, 2.9, -0.7], "PBEsol": [15.5, 17.7, 19.6, 5.5, 3.3, -0.5]}, "relaxation_volume_Å3": {"r²SCAN": 15.7, "HSE06": 14.4, "PBEsol": 14.6}, "relaxation_volume_with_the_Fermi_level_at_the_conduction_band_Å3": {"r²SCAN": 17.4, "HSE06": 14.5, "PBEsol": 17.6}}, "hop": {"largest_moves_between_its_ends": "Mn by (2.3, -0.1, 1.5) Å and Hf by (1.0, 0.2, -1.2) Å", "barrier_eV": {"r²SCAN": 3.37, "HSE06": 3.48, "PBEsol": 3.26}, "migration_dipole_eV": {"r²SCAN": [10.4, 4.2, 14.8, 5.5, 6.0, -0.5], "HSE06": [10.0, 4.7, 12.9, 5.1, 6.1, -0.7], "PBEsol": [9.7, 4.9, 13.7, 5.5, 5.7, -0.5]}, "migration_volume_Å3": {"r²SCAN": 8.9, "HSE06": 7.4, "PBEsol": 8.6}, "slopes_of_the_barrier": {"meV_per_%_of_biaxial_strain": {"(0 0 1)": {"r²SCAN": 14, "HSE06": -7, "PBEsol": -2}}, "meV_per_%_of_strain_under_uniaxial_stress": {"[1 0 0]": {"r²SCAN": -44, "HSE06": -36, "PBEsol": -35}}}, "classical_rates_with_an_assumed_prefactor_of_1e13_per_s": {"at_400_°C": {"log10_of_hops_per_s": {"r²SCAN": -12.2, "HSE06": -13.1, "PBEsol": -11.4}, "factor_at_1_GPa_of_pressure": {"r²SCAN": 0.38, "HSE06": 0.45, "PBEsol": 0.4}, "range_of_the_methods_in_decades": 1.7}, "at_1000_°C": {"log10_of_hops_per_s": {"r²SCAN": -0.3, "HSE06": -0.8, "PBEsol": 0.1}, "factor_at_1_GPa_of_pressure": {"r²SCAN": 0.6, "HSE06": 0.66, "PBEsol": 0.61}, "range_of_the_methods_in_decades": 0.9}}}, "agreement_of_the_methods": "Each of the defect's volumes and slopes has 3 methods. Of the 7 that aren't close to zero, they differ on the sign of 1 (the biaxial slope for the barrier on (0 0 1)), and their range is a median 17% of the largest size.", "series_in_r²SCAN": {"hydrostatic_pressure": {"volume_change_%": [-1.5, 0.0, 1.5], "pressure_GPa": [2.81, 0.0, -3.03], "lowest_form": {"mean_distance_from_Mn_to_its_4_nearest_O_Å": [1.893, 1.895, 1.897]}, "saddle": {"mean_distance_from_Mn_to_its_3_nearest_O_Å": [1.875, 1.88, 1.888]}, "barrier_eV": [3.562, 3.37, 3.224]}, "biaxial_strain_on_(0 0 1)": {"strain_%": [-2.0, -1.0, 0.0, 1.0, 2.0], "stress_GPa": [-8.93, -4.41, 0.0, 4.25, 8.31], "volume_change_per_unit_strain": 1.05, "lowest_form": {"mean_distance_from_Mn_to_its_4_nearest_O_Å": [1.898, 1.897, 1.895, 1.893, 1.891]}, "saddle": {"mean_distance_from_Mn_to_its_3_nearest_O_Å": [1.889, 1.884, 1.88, 1.881, 1.883]}, "barrier_eV": [3.365, 3.365, 3.37, 3.403, 3.362]}, "uniaxial_stress_along_[1 0 0]": {"strain_%": [-1.0, 0.0, 1.0], "stress_GPa": [-2.36, 0.0, 2.48], "volume_change_per_unit_strain": 0.52, "lowest_form": {"mean_distance_from_Mn_to_its_4_nearest_O_Å": [1.898, 1.895, 1.891]}, "saddle": {"mean_distance_from_Mn_to_its_3_nearest_O_Å": [1.879, 1.88, 1.882]}, "barrier_eV": [3.419, 3.37, 3.332]}}, "run_times": ["r²SCAN relaxation and search for lower states of the perfect supercell, in the DFT code (144 atoms): 178 s on 16 vCPUs (AMD EPYC).", "r²SCAN relaxation and search for lower states, in the DFT code (145 atoms): 437 s on 16 vCPUs (Intel Xeon).", "r²SCAN relaxations and searches for lower states under strain of the perfect supercell, in the DFT code, 3 runs (144 atoms): 237 to 475 s each on 16 vCPUs (AMD EPYC).", "r²SCAN relaxations and searches for lower states under strain, in the DFT code (145 atoms): 2,495 s on 16 vCPUs (Intel Xeon).", "r²SCAN saddle search and search for lower states, in the DFT code (145 atoms): 1,985 s on 16 vCPUs (Intel Xeon).", "r²SCAN saddle searches and searches for lower states under strain, in the DFT code (145 atoms): 7,746 s on 16 vCPUs (AMD EPYC).", "HSE06 relaxation and search for lower states of the perfect supercell, in the DFT code (144 atoms): 42 s on one H200.", "HSE06 relaxation and search for lower states, in the DFT code (145 atoms): 4,166 s on 16 vCPUs (AMD EPYC 9755).", "HSE06 saddle search and search for lower states, in the DFT code (145 atoms): 17,576 s on 16 vCPUs (AMD EPYC 9755).", "PBEsol relaxation and search for lower states of the perfect supercell, in the DFT code (144 atoms): 105 s on 8 vCPUs (AMD EPYC).", "PBEsol relaxation and search for lower states, in the DFT code (145 atoms): 502 s on 8 vCPUs (Intel Xeon).", "PBEsol saddle search and search for lower states, in the DFT code (145 atoms): 608 s on 8 vCPUs (Intel Xeon)."]}